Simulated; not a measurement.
{"formula": "Sc4PdPt2Ag", "space_group": "R-3m", "property": "relaxed structure and formation energy", "method": {"name": "r²SCAN", "program": "our DFT code", "known_error": "On alloys and other crystals with few anions or none in our tests, it missed measured formation enthalpies by 0.05 eV per atom and volumes by 1.5% on average. Its competing phases and elements may have used any of our builds. Put on one zero, their energies agreed within 0.13 meV per atom in nine of ten, but about one magnetic run in fifty ended in another state."}, "notes": ["A learned potential took the relaxation's first steps, and DFT finished it. No distortion of lower symmetry was looked for, except any that an order of spins or orbitals brings, so the crystal may be unstable against one.", "The values with spin–orbit coupling rest on a further run, with no atom moved. All the others leave it out. In our tests on six compounds, our DFT code and VASP differed by 0.01 eV per atom on average in the coupling's effect on the formation energy.", "The hull is built from a list of measured and predicted phases of these elements, in the same method. Most of those were relaxed by a learned potential and then loosely by DFT, which in a few left the potential's cell as it was.", "In our tests the cohesive energies of 22 transition metals missed by 0.4 eV per atom on average, and a compound carries its elements' errors in proportion.", "The states at the Fermi level are averaged over about 0.1 eV.", "A label such as Sc1 counts that element's sites, in the structure's order.", "The formation energy is relative to hcp Sc (ferromagnetic in r²SCAN, unlike the real metal; the moments lower that metal by about 40 meV per Sc atom), fcc Pd (ferromagnetic in r²SCAN, unlike the real metal; the moments lower that metal by about 10 meV per Pd atom), fcc Pt and fcc Ag.", "Our list of phases has no other structure of this formula, so none was compared."], "values": {"formation_energy_eV_per_atom": -0.976, "energy_above_hull_meV_per_atom": 7, "cohesive_energy_eV_per_atom": 5.28, "band_gap_eV": 0.0, "states_at_fermi_level_per_eV_per_atom": 0.56, "unenhanced_sommerfeld_coefficient_mJ_per_K2_per_mol_of_atoms": 1.33, "density_g_per_cm3": 8.96, "volume_Å3_per_atom": 18.17, "magnetic_order": "none", "formation_energy_with_spin_orbit_eV_per_atom": -0.965, "band_gap_with_spin_orbit_eV": 0.0, "states_at_fermi_level_with_spin_orbit_per_eV_per_atom": 0.59, "dimensions_of_bonding": 3, "is_polar": false, "nearest_neighbours_Å": {"Sc–Pd": 2.82, "Sc–Pt": 2.83, "Sc–Ag": 2.89}, "neighbours": {"Sc1": "1 Pd at 2.82 Å, 4 Pt (3 at 2.85 and 1 at 2.92 Å), 3 Ag at 2.89 Å and 6 Sc (3 at 3.31 and 3 at 3.37 Å)", "Sc2": "4 Pt (1 at 2.83 and 3 at 2.89 Å), 3 Pd at 2.85 Å, 1 Ag at 2.92 Å and 6 Sc (3 at 3.26 and 3 at 3.31 Å)", "Pd": "8 Sc (2 at 2.82 and 6 at 2.85 Å) and 6 Pt at 3.32 Å", "Pt": "8 Sc at 2.83 to 2.92 Å, 3 Ag at 3.31 Å and 3 Pd at 3.32 Å", "Ag": "8 Sc (6 at 2.89 and 2 at 2.92 Å) and 6 Pt at 3.31 Å"}, "lowest_mixture_of_other_formulas": [{"formula": "Sc2PdPt", "space_group": "Fm-3m", "share_of_atoms": 0.5, "formation_energy_eV_per_atom": -1.134, "structure_is_from": "the Materials Project"}, {"formula": "Sc3Pt2", "space_group": "P-3m1", "share_of_atoms": 0.312, "formation_energy_eV_per_atom": -1.157, "structure_is_from": "OQMD"}, {"formula": "ScAg2", "space_group": "I4/mmm", "share_of_atoms": 0.188, "formation_energy_eV_per_atom": -0.292, "structure_is_from": "the Materials Project"}], "energy_above_that_mixture_meV_per_atom": 7}, "structure": {"cell": {"a": 4.683, "c": 22.958}, "sites": [["Sc", "6c", 0, 0, 0.1227], ["Sc", "6c", 0, 0, 0.373], ["Pd", "3a", 0, 0, 0], ["Pt", "6c", 0, 0, 0.2498], ["Ag", "3b", 0, 0, 0.5]], "relaxed_in": "r²SCAN", "before_relaxation": {"source": "a calculated one from the Alexandria database", "space_group": "R-3m", "cell": {"a": 4.704, "c": 23.098}, "sites": [["Sc", "6c", 0, 0, 0.1226], ["Sc", "6c", 0, 0, 0.373], ["Pd", "3a", 0, 0, 0], ["Pt", "6c", 0, 0, 0.2498], ["Ag", "3b", 0, 0, 0.5]]}}, "notes_on_the_results": {"notes": ["No lower state came from starting with parallel spins."]}, "run_times": {"relaxation_and_ground_state": ["The learned potential PET-MAD, first guess at the structure, which DFT may not use (8 atoms): 11 s on 4 vCPUs (Intel Xeon).", "Our DFT code, r²SCAN single point, 5 runs (8 atoms): from 9 s (64 k-points, spin-polarised) to 18 s (784 k-points) on 4 vCPUs (AMD EPYC), summing to 59 s.", "Our DFT code, r²SCAN relaxation (8 atoms, 256 k-points, 5 steps): 15 s on 4 vCPUs (AMD EPYC).", "Our DFT code, r²SCAN single point with band energies (8 atoms, 338 k-points, bands at 154 k-points): 28 s on 4 vCPUs (AMD EPYC).", "Our DFT code, r²SCAN single point with density of states (8 atoms, 108 k-points, 864-point k-mesh for the density of states): 14 s on 4 vCPUs (AMD EPYC).", "Our DFT code, r²SCAN+SOC single point with density of states (8 atoms, 108 k-points, 864-point k-mesh for the density of states): 16 s on 16 vCPUs (AMD EPYC).", "Together these used 13 vCPU-minutes."]}}